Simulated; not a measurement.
{"formula": "Sm3InS6", "space_group": "Pnnm", "property": "elastic stiffness", "method": {"name": "r²SCAN, from the stresses under strains of about 1% with the atoms relaxed, at 0 K", "program": "our DFT code", "known_error": "In our tests of r²SCAN on semiconductors and insulators without moments, the bulk modulus was typically 6% from the measured one (167 crystals), and the shear modulus 4%, mostly too high (57)."}, "notes": ["The constants are the independent ones, in Voigt's notation, with x along a and y in the plane of a and b.", "The first three moduli are a polycrystal's, as Hill's means of Reuss's and Voigt's bounds, and they give the sound speeds and the Debye temperature. The hydrostatic bulk modulus is a single crystal's, in the limit of zero pressure. The minimum conductivity is Cahill's estimate of what vibrations alone would carry in the same solid fully disordered, at high temperature, and isn't the crystal's.", "An elastically stable crystal can still have unstable vibrations.", "With 4f held in the core, any softening from those electrons' order or their response to a strain is left out. In our tests on 19 such crystals of trivalent lanthanides, eight of them elements, the bulk modulus was typically 4% from the measured one.", "The remaining notes are on the crystal's structure and ground state.", "Sm is calculated as trivalent, with its 4f electrons held in the core, so their moment and levels are left out. Its PAW file is pslibrary's, regenerated with an added f projector that was set by agreement with VASP.", "Sm's empty 4f level may really lie below the conduction band, and narrow the gap.", "The gap in r²SCAN is typically 20 to 30% too narrow, by our tests."], "caution": "The crystal's structure or ground state is in some doubt; see the notes after the results.", "values": {"bulk_modulus_GPa": 83.5, "shear_modulus_GPa": 40.5, "young_modulus_GPa": 105, "poisson_ratio": 0.29, "elastically_stable": true, "elastic_constants_GPa": {"C11": 127, "C12": 64.6, "C13": 51.4, "C22": 140, "C23": 51.0, "C33": 152, "C44": 42.5, "C55": 40.6, "C66": 37.5}, "density_g_per_cm3": 5.63, "hydrostatic_bulk_modulus_GPa": 83.4, "bulk_modulus_bounds_GPa": [83.4, 83.6], "shear_modulus_bounds_GPa": [40.2, 40.9], "universal_anisotropy_index": 0.08, "bulk_over_shear_modulus": 2.06, "young_moduli_along_x_y_z_GPa": [91.0, 102, 125], "linear_compressibilities_along_x_y_z_per_TPa": [4.45, 3.7, 3.84], "longitudinal_sound_speed_km_per_s": 4.94, "transverse_sound_speed_km_per_s": 2.68, "mean_sound_speed_km_per_s": 2.99, "debye_temperature_K": 316, "minimum_lattice_thermal_conductivity_W_per_m_K": 0.72}, "structure": {"cell": {"a": 13.71, "b": 16.648, "c": 3.918}, "sites": [["Sm", "4g", 0.2482, 0.106, 0], ["Sm", "4g", 0.3111, 0.8539, 0], ["Sm", "4g", 0.4597, 0.2769, 0], ["In", "2a", 0, 0, 0], ["In", "2c", 0, 0.5, 0], ["S", "4g", 0.1114, 0.2528, 0], ["S", "4g", 0.1121, 0.8851, 0], ["S", "4g", 0.182, 0.7135, 0], ["S", "4g", 0.1896, 0.4801, 0], ["S", "4g", 0.4054, 0.5839, 0], ["S", "4g", 0.4794, 0.1034, 0]], "relaxed_in": "r²SCAN", "starting_structure": "a calculated one from the Materials Project"}, "ground_state": {"method": "r²SCAN", "program": "our DFT code", "energy_above_hull_meV_per_atom": 0, "magnetic_order_without_4f_moments": "none"}, "notes_on_the_results": {"notes": ["The remaining notes are on the crystal's structure and ground state.", "The crystal's relaxation moved far from the starting structure.", "The crystal's relaxation began in space group P2_12_12 with 40 atoms in the primitive cell, and ended within 0.03 Å of the higher symmetry of space group Pnnm."]}, "run_times": {"this_property": ["Our DFT code, r²SCAN relaxation in a fixed cell for the elastic constants, 7 runs (40 atoms, 24 k-points): from 44 s (1 step) to 1.9 min (4 steps) on 16 vCPUs, summing to 9.4 min."]}}